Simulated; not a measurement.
{"formula": "Ca4In2Sn5", "space_group": "P2/m", "property": "relaxed structure and formation energy", "method": {"name": "r²SCAN", "program": "dft", "known_error": "On alloys and other crystals with few anions or none in our tests, it missed measured formation enthalpies by 0.05 eV per atom and volumes by 1.5% on average. Its competing phases and elements may have used any of our builds. Put on one zero, their energies agreed within 0.13 meV per atom in nine of ten, but about one magnetic run in fifty ended in another state."}, "notes": ["DFT took every step of the relaxation. No distortion of lower symmetry was looked for, except any that an order of spins or orbitals brings, so the crystal may be unstable against one.", "The values with spin–orbit coupling rest on a further run, with no atom moved. All the others leave it out.", "The hull is built from a list of measured and predicted phases of these elements, in the same method. Most of those were relaxed by a learned potential and then loosely by DFT, which in a few left the potential's cell as it was.", "The states at the Fermi level are averaged over about 0.1 eV.", "A label such as Ca1 counts that element's sites, in the structure's order.", "The formation energy is relative to fcc Ca, tetragonal In and grey Sn.", "Our list of phases has no other structure of this formula, so none was compared.", "r²SCAN puts grey tin, the reference for Sn, about 0.1 eV per atom too far below white tin, the metal (against the real difference in Mehl et al., arXiv:2010.07168). So a metal's formation energy can be about 0.1 eV too high for each Sn atom, as our fit to measured intermetallics also finds, with a wide scatter. That changes its energy above the hull only where elemental Sn is a competing phase."], "caution": "Some of these results are doubtful; see the notes after them.", "values": {"formation_energy_eV_per_atom": -0.498, "energy_above_hull_meV_per_atom": 99, "cohesive_energy_eV_per_atom": 3.17, "band_gap_eV": 0.0, "states_at_fermi_level_per_eV_per_atom": 0.39, "unenhanced_sommerfeld_coefficient_mJ_per_K2_per_mol_of_atoms": 0.92, "density_g_per_cm3": 5.46, "volume_Å3_per_atom": 27.17, "magnetic_order": "none", "formation_energy_with_spin_orbit_eV_per_atom": -0.499, "band_gap_with_spin_orbit_eV": 0.0, "states_at_fermi_level_with_spin_orbit_per_eV_per_atom": 0.39, "dimensions_of_bonding": 3, "is_polar": false, "nearest_neighbours_Å": {"In–In": 2.91, "In–Sn": 3.01, "Sn–Sn": 3.17, "Ca–Sn": 3.29}, "neighbours": {"Ca1": "6 Sn (2 at 3.32, 2 at 3.33 and 2 at 3.43 Å), 4 In at 3.40 Å and 3 Ca (2 at 3.45 and 1 at 3.68 Å)", "Ca2": "8 Sn at 3.29 to 3.49 Å, 2 In at 3.35 Å and 3 Ca (2 at 3.45 and 1 at 3.80 Å)", "In": "3 In (1 at 2.91 and 2 at 3.45 Å), 2 Sn at 3.01 and 3.02 Å and 6 Ca (2 at 3.35 and 4 at 3.40 Å)", "Sn1": "6 Sn (2 at 3.17, 2 at 3.24 and 2 at 3.45 Å) and 4 Ca at 3.29 Å", "Sn2": "1 In at 3.01 Å, 4 Sn (1 at 3.17 and 3 at 3.45 Å) and 6 Ca (2 at 3.32, 2 at 3.43 and 2 at 3.44 Å)", "Sn3": "1 In at 3.02 Å, 4 Sn (1 at 3.24 and 3 at 3.45 Å) and 6 Ca (2 at 3.32, 2 at 3.33 and 2 at 3.49 Å)"}, "lowest_mixture_of_other_formulas": [{"formula": "CaSn2", "space_group": "R-3m", "share_of_atoms": 0.545, "formation_energy_eV_per_atom": -0.548, "structure_is_by_analogy": true}, {"formula": "CaIn2", "space_group": "P6_3/mmc", "share_of_atoms": 0.273, "formation_energy_eV_per_atom": -0.594, "structure_is_from": "the Materials Project"}, {"formula": "CaSn", "space_group": "Cmcm", "share_of_atoms": 0.182, "formation_energy_eV_per_atom": -0.75, "structure_is_from": "the Materials Project"}], "energy_above_that_mixture_meV_per_atom": 99, "lower_form_from_a_second_start": {"space_group": "P2/m", "cell": {"a": 7.721, "b": 4.666, "c": 9.065, "beta": 90.24}, "sites": [["Ca", "2m", 0.2415, 0, 0.3752], ["Ca", "2m", 0.2708, 0, 0.873], ["In", "2n", 0.4143, 0.5, 0.6297], ["Sn", "1b", 0, 0.5, 0], ["Sn", "2n", 0.0545, 0.5, 0.6622], ["Sn", "2n", 0.3764, 0.5, 0.118]]}}, "structure": {"cell": {"a": 8.264, "b": 3.449, "c": 10.511, "beta": 86.05}, "sites": [["Ca", "2m", 0.2106, 0, 0.4309], ["Ca", "2m", 0.3208, 0, 0.8963], ["In", "2n", 0.4383, 0.5, 0.6332], ["Sn", "1b", 0, 0.5, 0], ["Sn", "2n", 0.078, 0.5, 0.7004], ["Sn", "2n", 0.3153, 0.5, 0.1669]], "relaxed_in": "r²SCAN", "before_relaxation": {"source": "a calculated one from the Alexandria database", "space_group": "P2/m", "cell": {"a": 8.555, "b": 3.649, "c": 9.978, "beta": 90.05}, "sites": [["Ca", "2m", 0.2501, 0, 0.3847], ["Ca", "2m", 0.276, 0, 0.8709], ["In", "2n", 0.4141, 0.5, 0.628], ["Sn", "1b", 0, 0.5, 0], ["Sn", "2n", 0.058, 0.5, 0.6581], ["Sn", "2n", 0.3745, 0.5, 0.1264]]}}, "notes_on_the_results": {"notes": ["The crystal's relaxation moved far from the starting structure.", "Started from a learned potential's guess instead, DFT relaxes the crystal into another form, with space group P2/m and 29.69 Å³ per atom, which is 14 meV per atom lower, and which the energy above the hull doesn't count.", "Neighbours in that form: Ca1 has 6 Sn (2 at 3.28, 2 at 3.46 and 2 at 3.79 Å) and 4 In at 3.54 Å [2 more Sn at 4.52 Å]. Ca2 has 8 Sn at 3.32 to 3.59 Å and 2 In at 3.40 Å. In has 1 In at 2.70 Å, 2 Sn at 2.80 Å and 6 Ca (2 at 3.40 and 4 at 3.54 Å). Sn1 has 4 Sn at 3.09 Å and 4 Ca at 3.34 Å. Sn2 has 1 In at 2.80 Å, 2 Sn at 3.06 and 3.09 Å and 6 Ca (2 at 3.28, 2 at 3.44 and 2 at 3.79 Å). Sn3 has 1 In at 2.80 Å, 2 Sn at 2.87 and 3.09 Å and 6 Ca (2 at 3.32, 2 at 3.46 and 2 at 3.59 Å).", "The other values and the later notes are of the crystal, and not of that form.", "No moments survive from a start with parallel spins."]}, "run_times": {"relaxation_and_ground_state": ["The learned potential PET-MAD, first guess at the structure, which DFT may not use (11 atoms): 16 s on 4 vCPUs (AMD EPYC).", "r²SCAN single point, 7 runs (11 atoms): from 19 s (96 k-points, light settings) to 33 s (40 k-points, spin-polarised) on 4 vCPUs (Intel Xeon), summing to 3.0 min.", "r²SCAN single point, 11 runs: from 7 s (11 atoms, 96 k-points, spin-polarised, light settings) to 21 s (11 atoms, 280 k-points) on 16 vCPUs, summing to 2.5 min.", "r²SCAN relaxation, 4 runs (11 atoms): from 12 s (120 k-points, 6 steps) to 36 s (280 k-points, 6 steps) on 16 vCPUs, summing to 76 s.", "r²SCAN single point with band energies (11 atoms, 144 k-points, bands at 234 k-points): 12 s on 16 vCPUs (AMD EPYC).", "r²SCAN single point with density of states (11 atoms, 72 k-points, 576-point k-mesh for the density of states): 12 s on 16 vCPUs (AMD EPYC).", "r²SCAN+SOC single point with density of states (11 atoms, 72 k-points, 576-point k-mesh for the density of states): 41 s on 16 vCPUs (AMD EPYC).", "Together these used 91 vCPU-minutes."]}}